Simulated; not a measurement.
{"formula": "ScPt2Si2", "space_group": "P4/nmm", "property": "orbital make-up of the electronic states", "method": {"name": "r²SCAN, with Löwdin's projections of the states", "program": "our DFT code", "known_error": "In our tests on 61 crystals, our DFT code and VASP agreed within 0.05 eV on a centre and 1 point on a share nine times in ten, but another choice of orbitals often changes a share by 10 to 60% of itself, and typically moves a centre by 0.1 eV, or by 0.3 for an early metal's d and 0.7 for a metal's p."}, "notes": ["Our DFT code projects the states on free atoms' orbitals, made orthogonal by Löwdin's method, and our own script averages over energy, so counts and shares are approximate.", "A shell's centre is the mean energy of the middle 80% of its filled states, over all its element's atoms, and its marks are the means around their 10% and 90% points. Its count includes its share of the bonds, so a formally empty shell has one too.", "Energies are from the Fermi level, and states are counted down to −12 eV, or −17 for Sc 3d and Si 3p. A shell may have gaps between its marks, so its centre is a mean and needn't be a level. Weight in a distant band can pull a mark far out, and the centre too.", "Densities of states are of both spins, and are converged to about 5%, except beside narrow peaks and in dips. Those at the Fermi level are averaged over about 0.1 eV, so beside a steep edge they take in its tail.", "The rest of the states lies in shells that aren't named, such as most elements' outer s, or in no orbital, as between the atoms. Most metals' empty p shells aren't projected on, so their neighbours' counts and shares take in part of that weight.", "The d shell of Sc is wide enough to take in part of the neighbours' states, so its weight in the filled states and at the Fermi level can be too high.", "These states are calculated without spin–orbit coupling, which would split Pt 5d."], "structure": {"origin_choice": 2, "cell": {"a": 3.913, "c": 10.544}, "sites": [["Sc", "2c", 0.25, 0.25, 0.2349], ["Pt", "2a", 0.75, 0.25, 0], ["Pt", "2c", 0.25, 0.25, 0.6361], ["Si", "2b", 0.75, 0.25, 0.5], ["Si", "2c", 0.25, 0.25, 0.8569]], "relaxed_in": "r²SCAN", "starting_structure": "a calculated one from the Alexandria database"}, "values": {"filled_shells": {"Sc 3d": {"electrons_per_atom": 1.9, "centre_eV": -2.22, "lower_mark_eV": -6.9, "upper_mark_eV": -0.2}, "Pt 5d": {"electrons_per_atom": 8.9, "centre_eV": -4.84, "lower_mark_eV": -7.1, "upper_mark_eV": -2.5}, "Si 3p": {"electrons_per_atom": 3.0, "centre_eV": -4.57, "lower_mark_eV": -8.2, "upper_mark_eV": -0.9}}, "states_at_the_fermi_level_per_eV_per_atom": 0.51, "mean_states_per_eV_per_atom_in_ranges_from_the_fermi_level": {"−1.5 to 0 eV": 0.43, "−0.3 to 0 eV": 0.43, "0 to 0.3 eV": 0.44, "0 to 1.5 eV": 0.4}, "shares_at_the_fermi_level_percent": {"Sc 3d": 39, "Si 3p": 25, "Pt 5d": 23, "the rest": 13}, "states_at_the_fermi_level_per_eV_per_atom_of_its_element": {"Sc 3d": 1.0, "Pt 5d": 0.29, "Si 3p": 0.33}}, "ground_state": {"method": "r²SCAN", "program": "our DFT code", "energy_above_hull_meV_per_atom": 30, "magnetic_order": "none"}, "notes_on_the_results": {"notes": ["Within 1.5 eV of the Fermi level the density of states, per eV and atom and averaged over about 0.1 eV, is highest (0.62) at +1.25 eV. It stays above half of that from +0.83 to +1.48 eV. Within 1.5 eV of the Fermi level it is lowest (0.25) at +0.65 eV."]}, "run_times": {"this_property": ["Our DFT code, r²SCAN single point with density of states (10 atoms, 324 k-points, 2,023-point k-mesh for the density of states): 13 s on 16 vCPUs (AMD EPYC)."]}}